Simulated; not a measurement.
{"step": "Sc(CH3NC(CH3)NCH2)(Me-amd)2* → Sc(Me-amd)2* + CH3NC(CH3)NCH2*", "abbreviations": {"Me-amd": "N,N'-dimethylacetamidinate, C4H9N2"}, "face": "ScSi(010)", "about": "Part of a network of reactions for the thermal atomic layer deposition of ScSi on itself. The slab was cut from the crystal at rev-vdW-DF2's lattice (a = 3.975, b = 9.870, c = 3.658 Å), and is 7.6 Å thick, with its lowest 50% of atoms held and Sc and Si outermost. In rev-vdW-DF2 it had the lowest surface energy of 26 endings of 9 low-index faces that aren't polar, each in its smallest cell, at chemical potentials midway between those of the film's equilibria with its two neighbouring solids. In rev-vdW-DF2's tests of this slab with Cl, CO and an adatom, a finer k-mesh than the energies' moved an energy of adsorption by up to 0.01 eV (0.6%), a wider cell (where the site was the same) by 0.007 eV (0.3%), and more held layers by 0.02 eV (1.1%), where the percentages are of those energies' mean size. Its low work function can bring the program's warning of density in the vacuum, but 7.5 Å more vacuum moved the energies of HN(CH₃)₂, CH₃ and Br by at most 0.001 eV (0.1% of their binding).", "method": "Plane-wave PAW DFT in our DFT code. rev-vdW-DF2 made the structures and vibrations, from starts that learned potentials proposed, and r²SCAN+rVV10, optB88-vdW and RPBE are single points on those structures. optB88-vdW is close kin to rev-vdW-DF2, so their agreement shows little, and RPBE has no dispersion, so it binds large fragments too weakly. A star marks what is adsorbed. Each fragment is alone in its cell on a clean face, where a film that grows is crowded and rough. Energies are electronic, with no zero-point energy unless they say so. The slab is Sc44Si44, with its lowest 44 atoms held, in a cell of 1.60 nm² by 27.5 Å, with a dipole correction. Its k-mesh is 2×2 shifted for structures and 2×2 shifted for energies, which are extrapolated from a Gaussian smearing of 0.2 eV. Each energy had a search for lower electronic states. rev-vdW-DF2's also tested for a magnet, and the other methods have spin only where it found one. Wavenumbers are with the slab held still, so by the reduced mass the stretch of a bond to one of its atoms is too low, by up to about half where that atom is much the lighter. Reactants and products are each at their lowest found, and apart, from runs that aren't among those timed here. Atoms count as bonded within 1.22 times the sum of their covalent radii plus 0.1 Å, and hollows of different stacking aren't told apart.", "search": "The learned potential PET-MAD began 32 scans, and refined the lowest, which it also tried at 24 other places. Another learned potential climbed from 32 copies of the lowest tops. DFT tried 4 of the lowest paths, and a lower one may exist. Moves between sites and conformers are taken to be faster than the step. One calculator jumped between all these structures, which is the likely cause of any warning on its trajectory's energy.", "known_errors": ["Against 15 barriers of small molecules on Ru, Rh, Ir and NiAl, derived from measurements (three are those of functionals that match molecular beams, one of them RPBE), the mean absolute error was 0.41 eV (46% of the mean size) in rev-vdW-DF2, 0.50 (55%) in r²SCAN+rVV10, 0.35 (39%) in optB88-vdW and 0.16 (18%) in RPBE. On average rev-vdW-DF2 put the 7 from the gas 0.56 eV (77%) too low, the 5 splittings on the surface 0.29 eV (31%) too low and the 3 recombinations 0.28 eV (22%) too high. In rev-vdW-DF2, 29 differences between them of over 0.2 eV (0.87 on average) were 58% off, and 86% had the right sign. So rev-vdW-DF2 missed our pass mark (0.2 eV and 25%, with differences under 50% off and 85% right in sign). RPBE met it. Trends between faces are barely tested. No measured case had a halogen, a precursor or a large ligand, or was on Mo or a silicide.", "In all 26 whole reactions that were checked against tabulated enthalpies (of metal halides, carbonyls and RuO₄), all four methods put the way from the gaseous precursor to the film too far uphill, by a mean 1.6 to 1.9 eV a molecule (47% to 57% of the mean size). Their spread doesn't show this error, and how it's shared among the steps is unknown.", "A random 162 steps were searched again on PET-MAD alone, about three times as hard and from another seed. In rev-vdW-DF2 its top was over 0.1 eV lower (about 14% of a typical barrier) in 24, and that much higher in 11. Only 10 of the lower ones were converged saddles that lead to the products, and those were at most 0.5 eV lower.", "As a test of the program alone, VASP made r²SCAN+rVV10 single points on the same structures for 1099 steps of smaller fragments without spin. Its barriers differed from our DFT code's by a mean 0.004 eV (0.6% of their mean size), and by at most 0.03."], "outcome": "The top is a saddle that was converged on DFT's forces, with a negative curvature along its mode. DFT relaxations from its two sides gave the structures before and after it. Those could stop at 0.05 eV/Å, so either may be a shelf and no true minimum.", "top_above_the_reactants_eV": {"rev-vdW-DF2": 0.78, "r²SCAN+rVV10": 0.84, "optB88-vdW": 0.73, "RPBE": 0.88, "range": "0.15 eV, 19% of their mean size (0.11 eV without RPBE)"}, "reaction_energy_eV": {"rev-vdW-DF2": -0.38, "r²SCAN+rVV10": -0.25, "optB88-vdW": -0.34, "RPBE": -0.52, "range": "0.27 eV, 72% of their mean size (0.13 eV without RPBE)", "signs": "agree"}, "rates": {"about": "By transition-state theory, at kT/h over the highest in free energy of the top and the two sides, with no tunnelling, diffusion or count of equivalent paths. Where two fragments meet, a constant is per site, and is to be multiplied by both coverages. The adsorbate's atoms vibrate harmonically on a rigid slab, with imaginary modes and those under 50 cm⁻¹ raised to that, which understates the entropy of what is loosely bound.", "°C": [200, 300, 400], "forward": {"rev-vdW-DF2_zero_point_change_to_the_top_eV": -0.08, "rev-vdW-DF2_prefactor_over_the_top_at_300_°C_per_s": "4.3e+11", "log10_rate_constant_per_s": {"rev-vdW-DF2": [4.2, 5.5, 6.4], "r²SCAN+rVV10": [3.6, 5.0, 6.0], "optB88-vdW": [4.8, 6.0, 6.8], "RPBE": [3.2, 4.6, 5.7], "range": [1.6, 1.4, 1.1], "range_without_RPBE": [1.2, 1.0, 0.8]}}, "backward": {"rev-vdW-DF2_zero_point_change_to_the_top_eV": 0.0, "rev-vdW-DF2_prefactor_over_the_top_at_300_°C_per_s": "1.1e+12", "log10_rate_constant_per_s": {"rev-vdW-DF2": [-0.4, 1.8, 3.3], "r²SCAN+rVV10": [0.4, 2.5, 3.9], "optB88-vdW": [0.7, 2.7, 4.0], "RPBE": [-2.9, -0.3, 1.6], "range": [3.6, 3.0, 2.4], "range_without_RPBE": [1.1, 0.9, 0.7]}}}, "in_rev-vdW-DF2": {"apart": {"Sc(CH3NC(CH3)NCH2)(Me-amd)2*": "Sc to 4 Sc and 1 Si; C to 1 Sc; N to 1 Sc (×4)", "Sc(Me-amd)2*": "Sc to 4 Sc and 1 Si; N to 1 Sc (×4)", "CH3NC(CH3)NCH2*": "C to 2 Sc; N to 1 Sc (×2)"}, "along_the_path": {"before": {"eV_against_the_top_on_the_structures_mesh": -0.35, "parting_Sc1–N11_Å": 2.27, "bonded": "Sc to 4 Sc and 1 Si; C to 1 Sc (×3); N to 1 Sc (×5)"}, "top": {"eV_against_the_top_on_the_structures_mesh": 0.0, "parting_Sc1–N11_Å": 3.22, "bonded": "Sc to 4 Sc and 1 Si; C to 1 Sc (×2); N to 1 Sc (×5)"}, "after": {"eV_against_the_top_on_the_structures_mesh": -0.42, "parting_Sc1–N11_Å": 4.84, "bonded": "Sc to 4 Sc and 1 Si; C to 1 Sc (×2); N to 1 Sc (×4); N to 2 Sc"}}, "at_the_top": {"bonds_to_the_slab_Å": {"Sc1–Si(s)": [2.74], "Sc1–Sc(s)": [3.35, 3.42, 3.43, 3.47], "C2–Sc(s)": [2.32], "N5–Sc(s)": [2.31], "C6–Sc(s)": [2.57], "N11–Sc(s)": [2.22], "N20–Sc(s)": [2.15], "N26–Sc(s)": [2.15], "N41–Sc(s)": [2.29]}, "own_bonds_Å": {"C2–N5": 1.43, "N5–C6": 1.32, "C6–C7": 1.5, "C6–N11": 1.38, "N11–C12": 1.44, "Sc1–N20": 2.33, "C16–N20": 1.46, "Sc1–C21": 2.22, "N20–C21": 1.41, "C21–C22": 1.5, "Sc1–N26": 2.29, "C21–N26": 1.41, "N26–C27": 1.46, "Sc1–N35": 2.19, "C31–N35": 1.45, "Sc1–C36": 2.75, "N35–C36": 1.31, "C36–C37": 1.51, "Sc1–N41": 2.51, "C36–N41": 1.38, "N41–C42": 1.48}, "bader_charge_e": -1.95, "bader_charges_e": {"Sc1": 1.6, "C2": -0.03, "N5": -1.23, "C6": 0.92, "C7": -0.0, "N11": -1.19, "C12": 0.35, "C16": 0.31, "N20": -1.22, "C21": 0.5, "C22": 0.03, "N26": -1.21, "C27": 0.31, "C31": 0.35, "N35": -1.22, "C36": 0.99, "C37": -0.0, "N41": -1.22, "C42": 0.27}, "work_function_eV": {"clean": 2.94, "with_it": 2.56}, "d_band_centre_of_the_bonded_atoms_when_clean_eV": 1.38, "largest_move_of_a_slab_atom_Å": 0.38, "wavenumbers_cm-1": "63i 51 59 64 69 74 90 94 104 111 119 126 130 133 150 155 165 172 180 186 190 201 211 219 234 238 256 274 285 291 293 313 316 321 334 334 365 376 376 381 386 413 438 481 507 523 534 554 559 569 612 726 769 790 853 920 942 947 985 987 994 1010 1015 1043 1068 1074 1075 1079 1082 1083 1096 1102 1116 1129 1135 1143 1146 1153 1247 1279 1307 1307 1331 1339 1345 1381 1381 1383 1389 1395 1398 1401 1405 1410 1414 1418 1425 1429 1431 1433 1434 1437 1443 1447 1454 1459 1469 1486 1540 2646 2820 2821 2823 2826 2833 2859 2865 2877 2895 2902 2903 2927 2932 2934 2936 2942 2953 2955 2999 3007 3021 3044 3045 3046 3051", "structure_Å": "Sc1 0.00 0.00 2.30; C2 -1.75 4.80 2.25; H3 -1.65 5.45 3.14; H4 -2.74 4.30 2.28; N5 -0.73 3.82 2.10; C6 0.47 3.95 2.64; C7 0.84 5.18 3.43; H8 1.86 5.16 3.82; H9 0.71 6.07 2.78; H10 0.14 5.31 4.27; N11 1.35 2.93 2.34; C12 2.70 3.07 2.82; H13 3.31 2.25 2.43; H14 2.77 3.06 3.93; H15 3.22 4.02 2.51; C16 3.22 -0.41 2.98; H17 3.89 -1.18 3.40; H18 3.85 0.19 2.28; H19 2.90 0.27 3.79; N20 2.11 -1.00 2.24; C21 1.20 -1.73 3.02; C22 1.66 -2.43 4.27; H23 2.27 -1.77 4.91; H24 2.28 -3.31 4.00; H25 0.82 -2.78 4.87; N26 0.16 -2.28 2.24; C27 -0.88 -2.98 3.01; H28 -1.28 -2.37 3.85; H29 -1.73 -3.19 2.34; H30 -0.53 -3.94 3.41; C31 -0.69 2.19 4.84; H32 -1.04 1.80 5.81; H33 -1.14 3.19 4.69; H34 0.40 2.31 4.88; N35 -1.03 1.28 3.76; C36 -2.28 1.00 3.48; C37 -3.42 1.59 4.27; H38 -3.48 1.16 5.28; H39 -3.25 2.67 4.39; H40 -4.38 1.45 3.76; N41 -2.50 0.12 2.45; C42 -3.63 -0.79 2.73; H43 -3.53 -1.68 2.08; H44 -3.61 -1.15 3.78; H45 -4.62 -0.33 2.55; Si(s) 0.07 0.04 -0.44; Sc(s) -2.55 0.49 0.19; Sc(s) -0.19 -2.68 0.16; Sc(s) 0.38 2.79 0.34; Sc(s) 2.68 -0.64 0.20; Sc(s) -1.90 5.79 0.15"}}, "notes": ["Whatever has over nine atoms other than H is in a wider cell than the rest. Each energy is taken against its own cell's clean slab."], "run_times": ["a search for a fragment's poses with the learned potential PET-MAD (133 atoms): 2,310 s on 16 vCPUs (AMD EPYC).", "a search for a step's saddles with the learned potential PET-MAD (133 atoms): 3,269 s on 16 vCPUs (Intel Xeon).", "rev-vdW-DF2 search for a saddle and its ends in our DFT code, with the learned potential PET-MAD choosing the steps, 2 runs (133 atoms): 1,789 to 3,550 s each on 16 vCPUs (Intel Xeon).", "rev-vdW-DF2 relaxation of a slab in our DFT code (88 atoms): 95 s on 16 vCPUs (Intel Xeon).", "rev-vdW-DF2 single point on a slab in our DFT code, with a search for lower electronic states, 3 runs (88 to 133 atoms): 34 to 560 s each on 16 vCPUs (AMD EPYC, Intel Xeon).", "r²SCAN+rVV10 single point on a slab in our DFT code, with a search for lower electronic states, 2 runs (88 to 133 atoms): 173 to 221 s each on 16 vCPUs (Intel Xeon).", "optB88-vdW single point on a slab in our DFT code, with a search for lower electronic states, 2 runs (88 to 133 atoms): 49 to 117 s each on 16 vCPUs (AMD EPYC).", "RPBE single point on a slab in our DFT code, with a search for lower electronic states, 2 runs (88 to 133 atoms): 48 to 105 s each on 16 vCPUs (Intel Xeon).", "searches for saddles and their ends with a learned potential, and not DFT (133 atoms): 44 s on one shared H100.", "rev-vdW-DF2 force constants of an adsorbate by finite differences in our DFT code, 8 runs (133 atoms): 944 to 1,746 s each on 16 vCPUs (AMD EPYC, Intel Xeon)."]}